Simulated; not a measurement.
{"formula": "Zr3Co8Au", "space_group": "P3m1", "property": "magnetocrystalline anisotropy and orbital moments", "method": {"name": "r²SCAN with spin–orbit coupling, in the projected form, by second variation, summed by tetrahedra, without the spins' canting", "program": "dft", "known_error": "On 20 ferromagnetic metals in our tests, given their measured structures and orders, it had the measured easy direction for 16 and the anisotropy constant within a factor of two for 10, but another order can reverse its sign. r²SCAN has no unique form for spins that can tilt. On 60 random magnets with small cells, in the DFT code but with smearing, older PAW data and coarser k-meshes, the spin–orbit part in its multicollinear form, which we trust less, differed from the projected form's by a median of 21%, and had the other sign for 6."}, "notes": ["The anisotropy field is 2K/M, the magnetic hardness is √(K/μ₀M²), and the bound on the energy product is for a coercivity as large as that field.", "With so heavy an element, second variation can be a third off a self-consistent result.", "The anisotropy is for 0 K, and includes the dipolar energy. We haven't tested the orbital moments against measurements.", "An element's sites are numbered as they come in the structure.", "The remaining notes are on the crystal's structure and ground state.", "r²SCAN puts the magnetic metals Cr, Fe and Co too low in energy beside many of their compounds, so one that has been made can seem unstable, most of all where that element is among its competing phases.", "r²SCAN can give a metal moments that are too large, or that the real one lacks, and can choose the wrong order."], "caution": "The crystal's structure or ground state is in some doubt; see the notes after the results.", "structure": {"cell": {"a": 4.862, "c": 8.037}, "sites": [["Zr", "1a", 0, 0, 0], ["Zr", "1a", 0, 0, 0.3851], ["Zr", "1b", "1/3", "2/3", 0.535], ["Co", "1c", "2/3", "1/3", 0.4478], ["Co", "1c", "2/3", "1/3", 0.9555], ["Co", "3d", 0.4979, 0.5021, 0.2018], ["Co", "3d", 0.8303, 0.1697, 0.6991], ["Au", "1b", "1/3", "2/3", 0.8949]], "relaxed_in": "r²SCAN", "starting_structure": "a calculated one from the Alexandria database"}, "values": {"anisotropy_constant_MJ_per_m3": 1.03, "anisotropy_energy_meV_per_magnetic_atom": 0.13, "easy_axis": "c", "direction_is_clear_of_the_k_point_error": true, "anisotropy_field_T": 3.5, "magnetic_hardness_parameter": 1.55, "bound_on_the_energy_product_kJ_per_m3": 107, "spin_magnetisation_T": 0.73, "orbital_moments_μB": {"spins along c": {"Zr1": -0.023, "Zr2": -0.024, "Zr3": -0.027, "Co1": 0.105, "Co2": 0.099, "Co3": 0.09, "Co4": 0.075}, "spins along a": {"Zr1": -0.021, "Zr2": -0.02, "Zr3": -0.024, "Co1": 0.091, "Co2": 0.084, "Co3": 0.093, "Co4": 0.077}}}, "ground_state": {"method": "r²SCAN", "program": "dft", "energy_above_hull_meV_per_atom": 52, "magnetic_order": "ferromagnetic", "kind_of_order_is_decided_in_this_method": false}, "notes_on_the_results": {"notes": ["Spin–orbit coupling is added to the collinear state by second variation. In r²SCAN the spin moments within atomic spheres are Zr1 −0.34, Zr2 −0.39, Zr3 −0.39, Co1 1.63, Co2 1.78, Co3 1.62, Co4 1.63 μB. The magnetic atoms are taken to be those of Co1, Co2, Co3 and Co4.", "The easy axis is c. Spins at right angles to it, along a, cost 0.133 meV per magnetic atom more, so K = 1.03 MJ/m³, to within about 0.18 from the k-points and how they are summed.", "In meV per magnetic atom, the energy along a less that along c is made of +0.086 from spin–orbit coupling in second variation with smearing, +0.045 from removing the smearing and +0.001 from the dipolar fields between the atoms (without a sample's shape). Half the change in each element's spin–orbit energy is Zr −0.001, Co +0.061, Au +0.020. That splits what two elements cause together equally between them, and would add up to the first part if second order were exact. The shares leave out what removing the smearing adds, so they are at best a rough guide to which element causes the anisotropy.", "Orbital moments are means over a site's atoms, projected on orthogonalised (Löwdin) atomic orbitals, in second variation, and positive where parallel to the atom's spin.", "The dipolar part is summed over the spin density of the run without spin–orbit coupling. It leaves out each atom's field on itself, taking an atom to be all the points that lie nearest to it.", "In its projected form, r²SCAN sees the spin density only along the direction that is being tested, so a tilt of the spins away from that direction has no exchange field. Symmetry lets the spins cant when they lie along some of these directions. The projected form leaves out the energy of that canting, which can exceed the whole anisotropy, and reverse its sign.", "The finest k-mesh has 7,776 points. The directions' energies are summed on it by tetrahedra, which have no smearing but converge more slowly with the k-mesh. The density, the spin and orbital moments and the elements' shares have a Gaussian smearing of 0.1 eV. The PAW data and the cutoff, of 561 eV, are the defaults of the DFT code.", "The remaining notes are on the crystal's structure and ground state.", "The magnetic order is undecided, since the lowest states are too close to rank with confidence."]}, "run_times": {"this_property": ["r²SCAN single point (12 atoms, 288 k-points, spin-polarised): 56 s on 8 vCPUs (Intel Xeon).", "NumPy and SciPy, dipolar sum over the spin density: 8 s on 8 vCPUs (Intel Xeon).", "r²SCAN single point with force-theorem magnetic anisotropy, continued from the converged state, 2 runs (12 atoms, 288 k-points, spin-polarised): 9.8 min (2,304-point k-mesh for the non-self-consistent bands) and 18 min (7,776-point k-mesh for the non-self-consistent bands) on 8 vCPUs (Intel Xeon).", "Together these used 3.8 vCPU-hours."]}}